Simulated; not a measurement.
{"formula": "LuNi2B2C", "space_group": "I4/mmm", "property": "relaxed structure and ground state", "method": {"name": "r²SCAN+rVV10", "program": "dft", "in_general": "The crystal is relaxed with density functional theory in a plane-wave PAW code, using r²SCAN+rVV10, with spin. That is r²SCAN, a meta-GGA functional, with the nonlocal rVV10 term for dispersion forces. DFT starts from a learned potential's guess (PET-MAD or PET-OMat) where that lies near the starting structure, and from the starting structure too where the guess goes far. A few collinear magnetic orders are tried wherever a moment survives, and the relaxation keeps the starting symmetry unless such an order lowers it. All this is at 0 K, for perfectly ordered crystals, without zero-point energy, spin–orbit coupling or a Hubbard U."}, "values": {"volume_Å3_per_atom": 10.32, "density_g_per_cm3": 8.74, "formation_energy_eV_per_atom": -0.565, "cohesive_energy_eV_per_atom": 6.35, "band_gap_eV": 0.0, "magnetic_order": "none"}, "structure": {"cell": {"a": 3.431, "c": 10.523}, "sites": [["Lu", "2a", 0, 0, 0], ["Ni", "4d", 0, 0.5, 0.25], ["B", "4e", 0, 0, 0.3587], ["C", "2b", 0, 0, 0.5]], "relaxed_in": "r²SCAN+rVV10", "starting_structure": "a calculated one from the Materials Project", "before_relaxation": {"space_group": "I4/mmm", "cell": {"a": 3.466, "c": 10.546}, "sites": [["Lu", "2a", 0, 0, 0], ["Ni", "4d", 0, 0.5, 0.25], ["B", "4e", 0, 0, 0.359], ["C", "2b", 0, 0, 0.5]]}}, "notes_on_the_results": {"notes": ["Relaxed LuNi₂B₂C: space group I4/mmm, 6 atoms in the primitive cell, 10.32 Å³ per atom, 8.74 g/cm³", "Neighbours: Lu has 4 C at 2.43 Å, 8 B at 2.85 Å, 8 Ni at 3.14 Å and 4 Lu at 3.43 Å. Ni has 4 B at 2.06 Å, 4 Ni at 2.43 Å and 4 Lu at 3.14 Å [NiB₄ tetrahedron]. B has 1 C at 1.49 Å, 4 Ni at 2.06 Å and 4 Lu at 2.85 Å. C has 2 B at 1.49 Å (180° apart) and 4 Lu at 2.43 Å.", "Formation energy: −0.565 eV per atom, from hcp Lu (space group P6_3/mmc, ferromagnetic in r²SCAN+rVV10, unlike the real metal; the moments lower it by about 25 meV per atom), ferromagnetic fcc Ni (space group Fm-3m), α-rhombohedral B (space group R-3m) and graphite (space group P6_3/mmc).", "Magnetism: no moments. No lower state came from starting with parallel or opposed spins.", "Band gap (r²SCAN+rVV10): none, so it is a metal. The density of states at the Fermi level, averaged over about 0.1 eV, is 0.54 per eV per atom."]}, "run_times": {"this_calculation": ["r²SCAN+rVV10 single point, 9 runs: from 8 s (6 atoms, 512 k-points, light settings) to 68 s (12 atoms, 256 k-points, spin-polarised, light settings) on 4 vCPUs, summing to 5.2 min.", "r²SCAN+rVV10 single point, 2 runs (12 atoms, 256 k-points, spin-polarised, light settings): 16 to 36 s each on 16 vCPUs (Intel Xeon).", "r²SCAN+rVV10 relaxation (6 atoms, 800 k-points, 5 steps): 65 s on 4 vCPUs (Intel Xeon).", "r²SCAN+rVV10 single point with band energies (6 atoms, 800 k-points, bands at 278 k-points): 21 s on 4 vCPUs (Intel Xeon).", "Together these used 40 vCPU-minutes."]}}